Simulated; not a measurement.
{"formula": "Li(O2)4", "space_group": "P2/m", "property": "magnetic moments under pressure", "method": {"name": "r²SCAN+rVV10, from cells of slightly less and more volume with the shape and atoms relaxed, at 0 K", "program": "dft", "known_error": "In our tests of r²SCAN on three strongly magnetic metals, the net moment's fall with pressure was within 12% of the measured one in two of them, but three times too small in YFe₂, and in 29 crystals whose d ln m/d ln V was 1 or more, another meta-GGA found no magnetic order in half, and typically differed by a factor of two in the rest."}, "notes": ["Its molecules, chains or layers are only weakly bound to one another, so the modulus, and any slope per GPa, is rough.", "The remaining notes are on the crystal's structure and ground state.", "r²SCAN+rVV10 can give a metal moments that are too large, or that the real one lacks, and can choose the wrong order."], "caution": "The crystal's structure or ground state is in some doubt; see the notes after the results.", "values": {"log_moment_slope_with_log_volume": 0.24, "hydrostatic_bulk_modulus_GPa": 19.5}, "structure": {"cell": {"a": 4.127, "b": 5.707, "c": 4.862, "beta": 113.87}, "sites": [["Li", "1a", 0, 0, 0], ["O", "2m", 0.3346, 0, 0.4492], ["O", "2n", 0.3407, 0.5, 0.4442], ["O", "4o", 0.3366, 0.2509, 0.9455]], "relaxed_in": "r²SCAN+rVV10", "starting_structure": "a calculated one from the Alexandria database"}, "ground_state": {"method": "r²SCAN+rVV10", "program": "dft", "energy_above_hull_meV_per_atom": 50, "magnetic_order": "antiferromagnetic", "kind_of_order_is_decided_in_this_method": false}, "notes_on_the_results": {"notes": ["With 2% less and more volume (steps of 0.02 in ln V), and the shape and atoms relaxed, in the same magnetic order, the pressure changes by +0.42 and −0.36 GPa, which is a bulk modulus of 19.5 GPa. Each 1% of volume changes a by 0.33%, b by 0.43% and c by 0.30%, and the angles too.", "The integral of the spin density's size, which is 0.76 μB per atom, changes by −0.50% when squeezed and by +0.47% when stretched, so d ln m/d ln V is 0.24.", "The remaining notes are on the crystal's structure and ground state.", "The crystal's relaxation began in space group P1 with 9 atoms in the primitive cell, and ended within 0.03 Å of the higher symmetry of space group P2/m.", "Another structure of this formula, one from the Materials Project in space group R-3m, lies 7 meV per atom below the crystal.", "The magnetic order is undecided, since the lowest states are too close to rank with confidence.", "The crystal's O₂ or O₃ groups have unpaired electrons, which r²SCAN+rVV10 spreads into a band. The superoxides of K, Rb and Cs are really insulators (Kováčik et al., 2012, arXiv:1206.1423), and this crystal may well be one too."]}, "run_times": {"this_property": ["r²SCAN+rVV10 relaxation in a fixed cell, 11 runs (18 atoms, 420 k-points, spin-polarised): from 44 s (2 steps) to 1.7 min (5 steps) on 16 vCPUs (AMD EPYC), summing to 13 min."]}}